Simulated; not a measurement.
{"formula": "KRuBr6", "space_group": "F-43m", "property": "Bader charges", "method": {"name": "r²SCAN+rVV10, with Bader's analysis of the density", "program": "our DFT code", "known_error": "In our tests on over 100 crystals, our DFT code's and VASP's mean charges of an element differed by 0.01 e in the median, and by about 0.3 e at most, in perchlorates, where our DFT code's match a calculation with all the electrons."}, "notes": ["A Bader charge is not an oxidation state: in a salt it's usually smaller, and in an alloy it also counts how the atoms share the space.", "Our own script averages the atoms' charges, and gives any maximum of the density on a bond between two like atoms of a non-metal or metalloid to those atoms.", "The remaining notes are on the crystal's structure and ground state.", "Without a U, the gap in r²SCAN+rVV10 of a compound with moments on an open d shell can be several times too narrow.", "r²SCAN+rVV10 can choose the wrong magnetic order, or give one to a crystal that really has none."], "caution": "The crystal's structure or ground state is in some doubt; see the notes after the results.", "structure": {"cell": {"a": 10.148}, "sites": [["K", "4a", 0, 0, 0], ["Ru", "4c", 0.25, 0.25, 0.25], ["Br", "24g", 0.007, 0.25, 0.25]], "relaxed_in": "r²SCAN+rVV10", "starting_structure": "a calculated one, made by putting other elements into a structure from the Materials Project or the Crystallography Open Database and relaxing it with the learned potential PET-OMat"}, "values": {"mean_charges_e": {"K": 0.88, "Ru": 1.21, "Br": -0.35}, "mean_basin_volumes_Å3": {"K": 22.2, "Ru": 13.5, "Br": 35.3}}, "ground_state": {"method": "r²SCAN+rVV10", "program": "our DFT code", "energy_above_hull_meV_per_atom": 49, "magnetic_order": "antiferromagnetic"}, "notes_on_the_results": {"notes": ["The basins leave out 5% of the cell, where the density is under 0.001 electrons per bohr³.", "The remaining notes are on the crystal's structure and ground state.", "The ground state leaves out spin–orbit coupling, which is strong on Ru, and can change or remove the moments, and with them the order and any gap."]}, "run_times": {"this_property": ["Our DFT code, r²SCAN+rVV10 single point with Bader charges (16 atoms, 245 k-points, spin-polarised): 37 s on 16 vCPUs (Intel Xeon)."]}}